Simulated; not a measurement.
{"what": "The passage of one Sc atom through monolayer 1T-ZrS₂ with no defect.", "series": ["Metals through monolayer 1T-ZrS₂ with no defect (the metal changes)", "Sc through openings in monolayer 1T-ZrS₂ (the opening changes)", "Sc through sheets with no defect (the sheet changes)"], "method": "Plane-wave PAW DFT in our DFT code, with a smooth cutoff about 330 eV, Gaussian smearing of 0.01 eV, a dipole correction and a search for lower electronic states at each minimum and top. Structures, and every value that names no other method, are from r²SCAN+rVV10 on Γ alone, at its own lattice constant. The values of HSE06+rVV10, rev-vdW-DF2, RPBE are single points at those structures, and not their own minima or saddles. HSE06's rVV10 has our DFT code's own fitted damping. RPBE has no dispersion. Each value under energies includes the change that r²SCAN+rVV10 gave on a Γ-centred 3×3 k-mesh. The periodic cell is neutral, with one guest, and the sheet free-standing, with no substrate, metal film or field. Energies are static, with no zero-point or thermal terms, and with collinear spin and no spin–orbit coupling.", "search": "The learned potential PET-MAD-S 1.6 proposed the structures: it dropped the atom on up to ten spots of each face (or of one, where they're alike) and put it at 16 random places in the sheet, all within 2.4 Å of the cell's middle, and relaxed 7 ways through, of which 1 had its minima relaxed in DFT. The minima and tops given here were then relaxed in r²SCAN+rVV10, with every atom free and the cell fixed, the tops by a climbing elastic band. The atom was also dropped on any of the usual sites that those lacked in r²SCAN+rVV10 itself. The path is the lowest over all those hops, which may be joined through copies by symmetry. Hops that looked far lower than the highest weren't climbed. No path was tried on which the atom stays behind in place of one of the sheet's, so a lower route may exist.", "lab_check": "The barriers are unchecked, as we found no measured one for a metal's passage through a known opening. Against related measurements, mostly on supported sheets or bulk crystals, r²SCAN+rVV10 missed two of our marks. Taking a top under the free atom's energy plus 0.3 eV as passable, it gave 4 of 5 reported outcomes (3 of them inferred with DFT's help), but not the only one that was blocked, Au at bilayer silica. For K on graphene it gave a binding 46% (0.46 eV) stronger, and a height just over 7% lower, than those on graphite, against marks of 25% and 7%. It met our marks on 6 bond lengths in graphene's holes (1.2% off on average; 4 are EXAFS fits of N-doped carbon powders) and on adatoms' sites and magnetism (5 of 6 right, but not Co's site).", "known_errors": "The search can miss a lower path or minimum. A second one, with other random starts and twice the effort, moved 5 of 58 random cases' barriers by over 0.1 eV: one down by 0.4 eV (53%), and four up by 8 to 14%. Another learned potential led DFT to a barrier over 0.1 eV lower in 2 of 27 (by 4 to 5%), and to such a deeper minimum in 1 of 28 (by 7% of its binding). Cells about twice as large moved 10 barriers by 0.05 eV on average (1.5% of their mean, but 45% of the smallest), and their binding energies by up to 7%, though the cases that depend most on the k-mesh weren't among them. In 4 cases VASP, on the same structures, differed by up to 0.02 eV in the barrier (at most 8%) and up to 0.13 eV in the binding energy (29% of that one).", "definitions": "A minimum counts if the guest has pulled none of the sheet's atoms from its place, or else only where no other was found. A landing is the lowest such one that an atom dropped from that side relaxed into, which can lie within the sheet, or at which the proposed paths stopped at over 1.9 Å from the middle on that side, if the way from there has the same top. A barrier is the path's top over that landing, so it leaves out the energy to get away again afterwards. The binding energy is the free atom's and the empty sheet's, less that of the deepest minimum that counts, which needn't lie on the path. A height is over the sheet's middle plane, as that lies about the atom. The solid metal is hcp Sc.", "doubts": ["Some of these results are doubtful; see the notes after them."], "empty_sheet": {"cell": "Zr16S32", "unstrained_lattice_constant_A": 3.678, "faces_are_alike": true, "widest_straight_channel_radius_to_the_nuclei_A": 1.21, "cell_moment_muB": {"r²SCAN+rVV10": 0.0, "HSE06+rVV10": 0.0, "rev-vdW-DF2": 0.0, "RPBE": 0.0}, "highest_filled_and_lowest_empty_level_from_the_upper_vacuum_eV": {"r²SCAN+rVV10": [-6.78, -5.27], "HSE06+rVV10": [-7.12, -5.12]}}, "free_atom_moment_muB": {"r²SCAN+rVV10": 1.0, "HSE06+rVV10": 1.0, "rev-vdW-DF2": 1.0, "RPBE": 1.0}, "outcome": "In r²SCAN+rVV10 the cell's moment is 3 μB at the upper landing and 1 at the top, so the barrier assumes that the spin changes freely on the way.", "energies": {"barrier_from_above_eV": {"r²SCAN+rVV10": 2.94, "HSE06+rVV10": 2.79, "rev-vdW-DF2": 2.61, "RPBE": 2.53}, "binding_energy_eV": {"r²SCAN+rVV10": 4.83, "HSE06+rVV10": 4.34, "rev-vdW-DF2": 4.92, "RPBE": 4.41}, "top_over_the_free_atom_eV": {"r²SCAN+rVV10": -1.88, "HSE06+rVV10": -1.56, "rev-vdW-DF2": -2.32, "RPBE": -1.88}, "deepest_minimum_over_the_solid_metal_eV": {"r²SCAN+rVV10": -0.63}, "top_over_the_solid_metal_eV": {"r²SCAN+rVV10": 2.31}}, "agreement": {"barrier_from_above": "The 4 functionals span 0.41 eV (14% of r²SCAN+rVV10's value), and agree on the sign.", "binding_energy": "The 4 functionals span 0.58 eV (12% of r²SCAN+rVV10's value), and agree on the sign.", "top_over_the_free_atom": "The 4 functionals span 0.76 eV (40% of r²SCAN+rVV10's value), and agree on the sign."}, "rates": {"about": "log₁₀ of the passages a second of an atom at the upper landing, by Arrhenius's law with an assumed, and not calculated, attempt frequency of 10¹³ per second. It leaves out getting away on the far side, and the atom's leaving by easier ways.", "at_100_C": {"r²SCAN+rVV10": -26.7, "HSE06+rVV10": -24.7, "rev-vdW-DF2": -22.3, "RPBE": -21.2, "spread_in_decades": 5.5}, "at_400_C": {"r²SCAN+rVV10": -9.0, "HSE06+rVV10": -7.9, "rev-vdW-DF2": -6.5, "RPBE": -5.9, "spread_in_decades": 3.1}}, "landing_from_above": {"height_A": 2.56, "nearest_neighbours_A": {"S": [2.38, 2.38, 2.38], "Zr": [3.43, 3.43, 3.43]}, "guest_hirshfeld_moment_muB": 0.4, "guest_bader_charge_e": 1.66, "largest_move_of_a_sheet_atom_A": 0.15, "cell_moment_muB": {"r²SCAN+rVV10": 3.0, "HSE06+rVV10": 3.0, "rev-vdW-DF2": 3.0, "RPBE": 3.0}, "about_the_moments": "On the finer k-mesh r²SCAN+rVV10 gives the cell 2.67 μB, so these moments, and the splitting of any levels, come partly from the coarser one.", "highest_filled_and_lowest_empty_level_from_the_upper_vacuum_eV": {"r²SCAN+rVV10": [-4.66, -4.4], "HSE06+rVV10": [-4.74, -4.22]}}, "top_of_the_path": {"height_A": 0.67, "nearest_neighbours_A": {"S": [2.46, 2.47, 2.65, 2.8, 2.8], "Zr": [2.76, 2.98, 3.41, 3.43]}, "guest_hirshfeld_moment_muB": 0.01, "guest_bader_charge_e": 1.64, "sheet_bonds_opened": ["S–Zr from 2.57 to 4.99 Å", "S–Zr from 2.57 to 4.18 Å"], "largest_move_of_a_sheet_atom_A": 1.53, "cell_moment_muB": {"r²SCAN+rVV10": 1.0, "HSE06+rVV10": 1.0, "rev-vdW-DF2": 1.0, "RPBE": 1.0}, "about_the_moments": "On the finer k-mesh r²SCAN+rVV10 gives the cell 0.35 μB, so these moments, and the splitting of any levels, come partly from the coarser one.", "highest_filled_and_lowest_empty_level_from_the_upper_vacuum_eV": {"r²SCAN+rVV10": [-5.22, -5.06], "HSE06+rVV10": [-5.27, -4.91]}, "energy_of_bending_the_sheet_alone_eV": 4.84}, "path": {"about": "From above to below, in r²SCAN+rVV10, without the finer mesh. Energies count from the landing from above, and the images' include the smearing's entropy.", "steps": [{"minimum_eV": 0.0, "height_A": 2.56, "nearest_neighbours_A": {"S": [2.38, 2.38, 2.38], "Zr": [3.43, 3.43, 3.43]}}, {"hop": "not climbed, as it looked far lower than the highest"}, {"minimum_eV": 0.78, "height_A": 1.66, "nearest_neighbours_A": {"S": [2.42, 2.42, 2.45, 2.56], "Zr": [3.12, 3.51, 3.51]}}, {"hop": "climbed", "top_eV": 2.82, "images_height_A": [1.66, 1.66, 1.24, 0.67, -0.52, -1.27, -1.66, -1.58, -2.56], "images_eV": [0.78, 1.58, 1.87, 2.82, 2.8, 1.79, 0.86, 1.23, 0.0], "images_cell_moment_muB": [1.0, 1.0, 1.0, 1.0, 1.0, 1.0, 1.0, 3.0, 3.0], "its_dips_relaxed": [{"minimum_eV": 0.78, "height_A": -1.66, "nearest_neighbours_A": {"S": [2.42, 2.42, 2.45, 2.56], "Zr": [3.12, 3.51, 3.51]}}]}, {"minimum_eV": 0.0, "height_A": -2.56, "nearest_neighbours_A": {"S": [2.38, 2.38, 2.38], "Zr": [3.43, 3.43, 3.43]}}]}, "structures": {"about": "Cartesian positions in Å, from r²SCAN+rVV10, of the guest and of 24 of the sheet's atoms about its way.", "cell": [[14.714, 0.0, 0.0], [-7.357, 12.742, 0.0], [0.0, 0.0, 17.0]], "empty": ["Zr -0.92 1.59 0.00", "S 0.92 0.53 1.44", "S -0.92 -0.53 -1.44", "Zr -2.76 4.78 0.00", "S -0.92 3.72 1.44", "S -2.76 2.65 -1.44", "Zr 0.92 -1.59 0.00", "S 2.76 -2.65 1.44", "S 0.92 -3.72 -1.44", "Zr 2.76 1.59 0.00", "S 4.60 0.53 1.44", "S 2.76 -0.53 -1.44", "Zr 0.92 4.78 0.00", "S 2.76 3.72 1.44", "S 0.92 2.65 -1.44", "S -0.92 5.84 -1.44", "Zr 4.60 -1.59 0.00", "S 4.60 2.65 -1.44", "Zr -4.60 1.59 0.00", "S -2.76 0.53 1.44", "S -4.60 -0.53 -1.44", "Zr -2.76 -1.59 0.00", "S -0.92 -2.65 1.44", "S -2.76 -3.72 -1.44"], "landing_from_above": ["Sc -0.92 -0.53 2.51", "Zr -0.92 1.65 -0.14", "S 0.93 0.54 1.48", "S -0.92 -0.53 -1.49", "Zr -2.77 4.78 0.01", "S -0.92 3.67 1.43", "S -2.79 2.68 -1.48", "Zr 0.97 -1.62 -0.13", "S 2.72 -2.63 1.43", "S 0.92 -3.75 -1.48", "Zr 2.81 1.62 -0.02", "S 4.58 0.52 1.47", "S 2.79 -0.52 -1.48", "Zr 0.93 4.78 0.01", "S 2.74 3.71 1.47", "S 0.95 2.68 -1.48", "S -0.92 5.83 -1.44", "Zr 4.61 -1.59 0.01", "S 4.62 2.67 -1.42", "Zr -4.65 1.62 -0.02", "S -2.77 0.54 1.48", "S -4.63 -0.52 -1.48", "Zr -2.81 -1.62 -0.13", "S -0.92 -2.67 1.48", "S -2.76 -3.75 -1.48"], "top_of_the_path": ["Sc 0.43 1.65 0.55", "Zr -1.53 1.86 -1.38", "S 1.35 0.21 2.34", "S -0.50 -0.44 -1.06", "Zr -2.96 4.90 -0.47", "S -1.11 3.57 0.62", "S -3.51 2.98 -2.19", "Zr 1.04 -1.72 0.64", "S 2.99 -2.85 1.75", "S 0.90 -3.56 -1.13", "Zr 3.32 1.30 1.16", "S 5.23 0.25 2.06", "S 2.77 -0.27 -0.68", "Zr 0.82 4.83 -0.59", "S 2.28 3.61 1.31", "S 0.77 2.63 -1.88", "S -1.02 5.98 -1.87", "Zr 4.75 -1.73 0.23", "S 4.48 2.40 -0.90", "Zr -4.67 1.68 -0.22", "S -2.54 0.88 0.90", "S -4.47 -0.55 -1.58", "Zr -2.72 -1.54 0.04", "S -1.07 -2.65 1.69", "S -2.63 -3.67 -1.40"]}, "notes_on_the_results": {"doubts": ["The finer k-mesh moved r²SCAN+rVV10's binding energy from 5.36 to 4.83 eV, so it probably depends on the cell's size too. On that mesh the guest leaves a band partly filled, which at this coverage costs an energy that a lone atom wouldn't pay."]}, "run_times": ["relaxation with r²SCAN+rVV10 in our DFT code (3 atoms): 7 s on 8 vCPUs (AMD EPYC).", "starting structures, relaxed by the learned potential PET-MAD-S 1.6 (48 atoms): 31 s on 4 vCPUs (AMD EPYC).", "r²SCAN+rVV10 relaxations in our DFT code, with searches for lower electronic states, 8 runs (48 to 49 atoms): 28 to 304 s each on 16 vCPUs (AMD EPYC, Intel Xeon).", "a search for resting places and paths, by the learned potential PET-MAD-S 1.6 (49 atoms): 509 s on 8 vCPUs (Intel Xeon).", "r²SCAN+rVV10 climbing elastic band in our DFT code, with a search for lower electronic states at its top (49 atoms): 1,027 s on 16 vCPUs (Intel Xeon).", "single points in our DFT code, with searches for lower electronic states, by r²SCAN+rVV10, rev-vdW-DF2, RPBE, 4 runs (1 to 49 atoms): 48 to 371 s each on 16 vCPUs (AMD EPYC).", "HSE06+rVV10 single point in our DFT code, started from r²SCAN+rVV10's, with searches for lower electronic states, 2 runs (49 atoms): 40 to 44 s each on one H100.", "single points in our DFT code, with searches for lower electronic states, by r²SCAN+rVV10 (48 atoms): 36 s on 16 vCPUs (Intel Xeon).", "HSE06+rVV10 single point in our DFT code, started from r²SCAN+rVV10's, with searches for lower electronic states, 2 runs (1 to 48 atoms): 12 to 26 s each on one H200.", "r²SCAN+rVV10 relaxation of the solid metal in our DFT code (2 atoms): 35 s on 8 vCPUs (AMD EPYC)."]}